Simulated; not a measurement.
{"reaction": "[Sr(NH2)2]2 → 2 Sr(NH2)2", "what": "Splitting the dimer of diamidostrontium, in the gas", "ligands": {"NH2": "amido"}, "about": "Each species is calculated as one uncharged molecule in vacuum, in its lowest form found, whatever its form in a real solid, liquid or vapour. Molecules are chosen to fill series, and some have never been made.", "series": ["Splitting the dimer of M(NH2)2, in the gas", "Splitting the dimer of SrZ2, in the gas"], "method": {"program": "The DFT code, in Gaussian basis sets, with all electrons and scalar relativity (X2C).", "structures": "Shapes, conformers and spins were searched with the learned potential OrbMol-v2. The lowest few of each spin were then relaxed in PBE0-D3(BJ), which also gave the harmonic vibrations. That used x2c-TZVPPall on C and H, and the energies' basis on other atoms.", "energies": "Single points on those structures, each with a search for lower electronic states, in x2c-TZVPPall (quadruple zeta from K on) with added diffuse functions, and with no counterpoise correction. Open shells are unrestricted, and so is a singlet where that lowers it. Each species has the spin that is lowest in ωB97M-V, which is the main method. ωB97M(2) is a double hybrid.", "CCSD(T)": "On restricted Hartree–Fock orbitals, in x2c-TZVPPall, plus MP2's change on going to x2c-QZVPPall with added diffuse functions. Hf to Hg instead have cc-pwCVTZ-PP and cc-pwCVQZ-PP, with core potentials. The valence is correlated, with any shells just under it, and the rest is frozen. It isn't extrapolated to a complete basis.", "thermal_terms": "An ideal gas at 1 bar, of rigid rotors with PBE0-D3(BJ)'s unscaled harmonic vibrations. The entropy of modes under about 100 cm⁻¹ is damped by Grimme's formula. Only one conformer counts, so entropies and free energies of floppy molecules are rough. All the methods share these terms, and the spin–orbit shift.", "charges_and_bond_orders": "Intrinsic charges and spin populations come from the DFT code's own form of intrinsic atomic orbitals, and bond orders are Wiberg–Mayer indices in similar orbitals.", "spin_orbit_coupling": "Its shift is that of self-consistent two-component PBE0, in a triple-zeta basis with spin–orbit core potentials on heavy atoms. A light degenerate radical has its first-order lowering instead, and a free F, Cl or Br atom has its hydride's shift plus that lowering (an atom's from the DFT code's built-in PBE atom)."}, "check_against_measurements": "This reaction counts as unchecked, as the check had too few cases like it. On 20 measured enthalpies of splitting dimers (halides of Li, Na, K, Al, Ga, In, Sn and Fe, and Al2Me6), ωB97M-V is off by a mean of 5 kJ/mol (3.1%), and passes the marks that were set beforehand.", "check_of_the_search": "Of 139 random reactions that were searched again, with 2.5 times the effort and other random starts, 0 of 263 species and 2 of 32 saddles came out over 4 kJ/mol lower. The largest fall in a barrier was 41 kJ/mol (13%). The reaction enthalpies moved by a mean of 0.1 kJ/mol (0.04%). That leaves out 1 whose repeat hadn't ended.", "products_less_reactants": {"enthalpy_at_298_K_kJ_per_mol": {"ωB97M-V": 285.5, "PBE0-D3(BJ)": 277.7, "r²SCAN-D4": 277.1, "ωB97M(2)": 291.8, "CCSD(T)": 303.8}, "agreement": "The 5 values agree on its sign. They span 27 kJ/mol, or 9% of ωB97M-V's.", "its_parts_kJ_per_mol": {"ωB97M-V electronic energy": 292.5, "spin–orbit shift": 0.0, "PBE0-D3(BJ) zero-point energy": -8.9, "heating to 298 K": 1.9}, "PBE0-D3(BJ)_entropy_at_298_K_J_per_mol_K": 175, "ωB97M-V_Gibbs_energy_at_1_bar_kJ_per_mol": {"298 K": 233, "500 K": 196, "700 K": 160}, "D3(BJ)_dispersion's_part_of_PBE0's_value_kJ_per_mol": 13.5}, "ceilings_on_the_rate": {"method": "A rough ceiling, as no path was searched: the equilibrium constant, times the rate at which the two products would rejoin if every collision of hard spheres 5 Å across did so, and at most kT/h. A barrier to rejoining, a change of spin or the need to line up makes the real rate lower, perhaps by powers of ten. It's the forward rate alone, in the high-pressure limit, so a small molecule at a reactor's pressure can be far slower, and a surface far faster. The rates aren't checked against measurements, and an error of 10 kJ/mol changes one 8-fold at 300 °C. The methods share their entropies, whose error can be tenfold too, and isn't in the spread.", "200 °C": {"log10_of_the_rate_per_s": {"ωB97M-V": -12.8, "PBE0-D3(BJ)": -12.0, "r²SCAN-D4": -11.9, "ωB97M(2)": -13.5, "CCSD(T)": -14.9}, "spread_across_methods_in_powers_of_ten": 2.9, "in_ωB97M-V": {"set_by": "the products' parting", "ΔH_kJ_per_mol": 284, "log10_of_the_prefactor_of_exp(−ΔH/RT)_per_s": 18.5}}, "300 °C": {"log10_of_the_rate_per_s": {"ωB97M-V": -7.3, "PBE0-D3(BJ)": -6.6, "r²SCAN-D4": -6.6, "ωB97M(2)": -7.9, "CCSD(T)": -9.0}, "spread_across_methods_in_powers_of_ten": 2.4, "in_ωB97M-V": {"set_by": "the products' parting", "ΔH_kJ_per_mol": 282, "log10_of_the_prefactor_of_exp(−ΔH/RT)_per_s": 18.4}}, "400 °C": {"log10_of_the_rate_per_s": {"ωB97M-V": -3.5, "PBE0-D3(BJ)": -2.9, "r²SCAN-D4": -2.8, "ωB97M(2)": -4.0, "CCSD(T)": -4.9}, "spread_across_methods_in_powers_of_ten": 2.1, "in_ωB97M-V": {"set_by": "the products' parting", "ΔH_kJ_per_mol": 281, "log10_of_the_prefactor_of_exp(−ΔH/RT)_per_s": 18.3}}}, "species": [{"species": "[Sr(NH2)2]2", "name": "diamidostrontium dimer", "formula": "H8N4Sr2", "spin": "singlet", "starts_relaxed": {"by the learned potential": 72, "by DFT, until clearly higher": 2}, "in_PBE0-D3(BJ)": {"bonds_to_the_centre": [{"ligand": "NH2", "count": 1, "binds": "bridging", "distances_Å": {"Sr–N": [2.409, 2.659]}, "sum_of_those_bonds'_orders": 0.48, "ligand's_intrinsic_charge_e": -0.87}, {"ligand": "NH2", "count": 1, "binds": "bridging", "distances_Å": {"Sr–N": [2.413, 2.641]}, "sum_of_those_bonds'_orders": 0.48, "ligand's_intrinsic_charge_e": -0.87}, {"ligand": "NH2", "count": 1, "binds": "bridging", "distances_Å": {"Sr–N": [2.406, 2.669]}, "sum_of_those_bonds'_orders": 0.48, "ligand's_intrinsic_charge_e": -0.87}, {"ligand": "NH2", "count": 1, "distances_Å": {"Sr–N": 2.347}, "bond_order": 0.37, "relaxed_force_constant_N_per_m": 136, "ligand's_intrinsic_charge_e": -0.94}], "angles_degrees": {"N–Sr–N": [76, 77, 132, 135, 136]}, "distance_between_the_centres_Å": 3.336, "bond_order_between_the_centres": 0.0, "centre's_charge_e": {"intrinsic": 1.78, "Bader": 1.6}, "dipole_moment_D": 9.4, "highest_filled_level_eV": -4.33, "orbital_gap_eV": 3.01, "zero_point_energy_kJ_per_mol": 249.5, "entropy_at_298_K_J_per_mol_K": 480, "strongest_harmonic_infrared_bands_[cm⁻¹,km/mol]": [[264, 115], [361, 80], [389, 211], [421, 314], [532, 379]], "atoms_Å": "Sr 0.000 0.000 0.000; N -0.478 1.649 -2.031; H -1.417 2.038 -2.030; H 0.121 2.470 -2.016; N 1.867 -0.652 -1.751; H 2.269 -1.571 -1.587; H 2.670 -0.029 -1.713; Sr 0.066 -0.313 -3.320; N -1.313 -1.518 -1.759; H -2.321 -1.386 -1.726; H -1.196 -2.512 -1.583; N 0.043 0.203 2.338; H 0.760 -0.145 2.969; H -0.623 0.648 2.963"}}, {"species": "Sr(NH2)2", "name": "diamidostrontium", "formula": "H4N2Sr", "spin": "singlet", "starts_relaxed": {"by the learned potential": 32, "by DFT, until clearly higher": 3}, "in_PBE0-D3(BJ)": {"bonds_to_the_centre": [{"ligand": "NH2", "count": 2, "distances_Å": {"Sr–N": 2.286}, "bond_order": 0.42, "relaxed_force_constant_N_per_m": 159, "ligand's_intrinsic_charge_e": -0.93}], "angles_degrees": {"N–Sr–N": [123]}, "centre's_charge_e": {"intrinsic": 1.86, "Bader": 1.59}, "dipole_moment_D": 5.27, "highest_filled_level_eV": -5.23, "orbital_gap_eV": 3.87, "zero_point_energy_kJ_per_mol": 120.3, "entropy_at_298_K_J_per_mol_K": 328, "strongest_harmonic_infrared_bands_[cm⁻¹,km/mol]": [[334, 40], [446, 258], [456, 235], [465, 52], [1548, 32]], "atoms_Å": "Sr 0.000 0.000 0.000; N -0.379 -0.173 -2.247; H 0.261 -0.053 -3.026; H -1.265 -0.396 -2.689; N -1.625 -0.316 1.576; H -2.596 -0.549 1.395; H -1.568 -0.266 2.588"}}], "notes_on_the_results": {"remarks": ["The dimer is bridged by 3 NH2."]}, "run_times": ["search over shapes, conformers and spins, with the learned potential OrbMol-v2, 2 runs (7 to 14 atoms): 28 to 185 s each on 4 vCPUs (AMD EPYC).", "PBE0-D3(BJ) relaxations and vibrations, in the DFT code (14 atoms): 311 s on 8 vCPUs (Intel Xeon).", "single points in four functionals, with PBE0's charges and bond orders, in the DFT code (14 atoms): 134 s on 8 vCPUs (AMD EPYC).", "PBE0-D3(BJ) relaxations and vibrations, in the DFT code (7 atoms): 230 s on 4 vCPUs (AMD EPYC).", "single points in four functionals, with PBE0's charges and bond orders, in the DFT code (7 atoms): 104 s on 4 vCPUs (AMD EPYC).", "PBE0 single points without and with spin–orbit coupling, in the DFT code, 2 runs (7 to 14 atoms): 12 to 13 s each on 4 vCPUs (AMD EPYC).", "CCSD(T) in a triple-zeta basis, and MP2 in a quadruple-zeta one, in the DFT code (14 atoms): 565 s on 16 vCPUs (AMD EPYC).", "CCSD(T) in a triple-zeta basis, and MP2 in a quadruple-zeta one, in the DFT code (7 atoms): 30 s on 8 vCPUs (AMD EPYC)."]}